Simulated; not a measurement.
{"formula": "LiIn", "space_group": "Fd-3m", "property": "relaxed structure and ground state", "method": {"name": "MS2", "program": "VASP 6.6.1", "in_general": "The crystal is relaxed with density functional theory in VASP, a plane-wave PAW code, using MS2, a meta-GGA functional, with spin. DFT starts from a learned potential's guess (PET-MAD or PET-OMat) where that lies near the starting structure, and from the starting structure too where the guess goes far. A few collinear magnetic orders are tried wherever a moment survives, and the relaxation keeps the starting symmetry unless such an order lowers it. All this is at 0 K, for perfectly ordered crystals, without zero-point energy, spin–orbit coupling, a Hubbard U or long-range dispersion forces. VASP gives the energies, forces and stresses, and our own optimiser moves the atoms and the cell, with the stress corrected for the finite cutoff. In our tests, runs on one structure settled in states up to 0.17 eV per atom apart, and volumes were up to 8% too small."}, "structure": {"origin_choice": 2, "cell": {"a": 6.775}, "sites": [["Li", "8a", 0.125, 0.125, 0.125], ["In", "8b", 0.375, 0.375, 0.375]], "relaxed_in": "MS2", "starting_structure": "a measured one from the Crystallography Open Database", "before_relaxation": {"space_group": "Fd-3m", "origin_choice": 2, "cell": {"a": 6.786}, "sites": [["Li", "8a", 0.125, 0.125, 0.125], ["In", "8b", 0.375, 0.375, 0.375]]}}, "values": {"volume_Å3_per_atom": 19.43, "density_g_per_cm3": 5.2, "formation_energy_eV_per_atom": -0.311, "band_gap_eV": 0.0, "magnetic_order": "none"}, "measured": ["Measured at an unlisted temperature: a = 6.786 Å (Zeitschrift für Physikalische Chemie, Abteilung B: Chemie der Elementarprozesse, Aufbau der Materie 20, 245, 1933; COD 1539527). Cells that old were often given in kX units, and so may be 0.2% too short. The relaxed volume is 0.5% smaller."], "notes_on_the_results": {"notes": ["Relaxed LiIn: space group Fd-3m, 4 atoms in the primitive cell, 19.43 Å³ per atom, 5.20 g/cm³", "Neighbours: Li has 4 Li at 2.93 Å and 10 In (4 at 2.93 and 6 at 3.39 Å). In has 10 Li (4 at 2.93 and 6 at 3.39 Å) and 4 In at 2.93 Å.", "Formation energy: −0.311 eV per atom, from bcc Li (space group Im-3m) and tetragonal In (space group I4/mmm).", "Magnetism: no moments survive from a start with parallel spins.", "Band gap (MS2): none, so it is a metal. Its electrons could fill whole bands, but these overlap the next by at least 0.74 eV. The density of states at the Fermi level, averaged over about 0.1 eV, is 0.18 per eV per atom."]}, "run_times": {"this_calculation": ["VASP, MS2 single point (4 atoms, 4×4×4 k-mesh, spin-polarised, light settings): 82 s on 4 vCPUs (AMD EPYC).", "The learned potential PET-OMat, finite-difference Hessian to precondition DFT's relaxation, 2 runs (4 atoms): 9 to 10 s each on 4 vCPUs (AMD EPYC).", "VASP, MS2 relaxation, 2 runs (4 atoms, 3 steps): 1.9 min (6×6×6 k-mesh) and 5.3 min (11×11×11 k-mesh) on 4 vCPUs (AMD EPYC).", "VASP, MS2 single point with band energies (4 atoms, 8×8×8 k-mesh, bands at 68 k-points): 1.7 min on 4 vCPUs (AMD EPYC).", "Together these used 42 vCPU-minutes."]}}